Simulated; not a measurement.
{"subject": "A step of wet etching: the Ge–H bond of GeH(GeH₃)₂–H, attacked in water by water, with 3 further water molecules", "context": "The cluster is a free molecule that stands for one site of germanium, with no lattice to hold it. The etchant is met in rinses and every aqueous bath. Clusters and etchants are crossed systematically, so this needn't be a workable etch, and one step's rate isn't a film's etch rate.", "cluster_smiles": "[GeH3][GeH:1]([GeH3])[H:2]", "etchant_smiles": "[OH2:3]", "numbered_atoms": "1 is the centre, 2 leaves it, and 3 or an atom like it attacks. Protons on N, O, S and halogens are free to move, so the names are of the starting forms.", "total_charge": 0, "method": {"search": "A learned potential (OrbMol-v2), with a correction for the solvent that we fitted to DFT, searched at random for the complexes, intermediates and saddles, with protons passing directly or by way of the other molecules. It kept only paths on which the named etchant breaks the named bond, though a water may bind the centre too, and which leave the cluster's other bonds whole. So an attack by another of the molecules, on another bond or on a capping group may be faster. Most of that search ran on a quicker network that we taught to copy the potential, which then refined the lowest. All structures are closed shells, so no path by way of radicals, or of the solid's own electrons and holes, was searched.", "structures_and_vibrations": "B3LYP-D4 in PySCF, in a C-PCM continuum of water with SMD's radii (but at least 2 Å for metals), then converged the lowest candidates, followed each saddle downhill to both its ends by relaxations in short steps, and gave the vibrations, by differences of its forces. Its basis is def2-SVP on H to F, and def2-TZVP on heavier atoms without the main groups' f functions, with diffuse functions on N, chalcogens and halogens. Every structure, vibration and energy here is from DFT or beyond. ", "energies": "Final energies are single points by PySCF, in the def2-TZVPD basis with density fitting, in SMD's continuum of water at 25 °C, with SMD18's radii for Br and I and at least 2 Å for each metal. Elements past Kr have def2's scalar-relativistic core potentials, and there is no other relativity, no spin–orbit coupling and no counterpoise correction. The second continuum is C-PCM, with 1.2 times the van der Waals radii (1.32 Å for H, and at least 2.4 Å for metals) and no surface tensions. The values in a vacuum are on the same structures. There most ions with two or more negative charges don't bind their last electrons, which only the basis holds in. CCSD(T) is a composite estimate of its basis limit in a vacuum, with ωB97M-V's solvation energy added: Hartree–Fock in quadruple zeta, MP2's correlation extrapolated from triple and quadruple zeta (both by PySCF), and Psi4's DLPNO-CCSD(T) less its local MP2 in triple zeta, with its normal cut-offs, but for a tight one on pairs and looser ones on triples. The bases are jun-cc-pV(n+d)Z for H, B to F and Al to Cl, cc-pwCVnZ for the d block, and aug-cc-pwCVnZ less its highest diffuse shell for the heavier p block, with core potentials from Cu on. The d block's outer cores and the heavier p block's d shells are correlated, and other cores are frozen. On 14 small reactions of ours, the local approximation was 0.014 eV (0.6% of their mean size) from canonical CCSD(T) on average, and at most 0.04 eV (3%), and bound every complex a little too weakly.", "charges_and_bond_orders": "Charges, Wiberg's bond orders (both in intrinsic atomic orbitals) and frontier levels are ωB97M-V's in SMD. Atoms are numbered by their lines in that point's own structure, and angles are in degrees.", "free_energies": "A free energy adds to each method's energy the zero-point and thermal terms of a rigid rotor and harmonic oscillator, with Grimme's free-rotor entropy for soft modes, at 1 mol/L. Each state is the lowest arrangement that was found for it, with no symmetry number or entropy of conformers, so values are for one bond. Changes of conformer and of hydrogen bonds, the moves of protons away from an intermediate's centre or within the reactants' and products' complexes, and a metal's uptake of water are all taken to be fast.", "barriers_and_rates": "The barrier is the largest rise in free energy along the path, from the separate reactants, their complex, or any intermediate that is reached before that rise's top. B3LYP-D4, with estimated thermal terms, judges which minima off the path are so reached. But where such a minimum seemed deep enough to raise the barrier, and its way in lay within about 30 kJ/mol of that top, ωB97M-V at 25 °C settles it for all methods. Every method's barrier is along the path that is lowest by ωB97M-V, which needn't be its own lowest. Rates are Eyring's, with no tunnelling or recrossing. The continuum is that of pure water at 25 °C at every temperature, which is a rough stand-in for a hot or concentrated bath, and its own entropy is counted in the energy. Bringing molecules together costs a gas's entropy here, so a barrier from the separate reactants probably grows too fast with temperature, by roughly 15 kJ/mol in 100 K, and these rates give no reliable activation energy."}, "known_errors": "These calculations missed their check against measurements, in every method. On 31 measured rates of molecules in water, ωB97M-V's barriers are 13 kJ/mol (17%) off on average, which is over a hundredfold in rate. It orders 49 of 53 clearly different pairs of molecules' rates rightly, but its differences are about as far off as the measured ones are large. Against 19 etch rates of Si, Ge and their compounds, each taken as one site's barrier, it's 27 kJ/mol (30%) off, and orders only 16 of 21 clear pairs rightly, so it doesn't predict selectivities. Its 22 activation energies are 30 kJ/mol (51%) too low on average. No molecule tested an oxidation, fluoride's attack on Si, or any bond of Si or Ge but Si–O, and nothing tested HfO₂, ZrO₂, a low-k film or any III–V compound but AlN. For bonds of Ge, ωB97M-V rightly makes SiGe slower than Si in TMAH, but with a barrier 40 kJ/mol (46%) too high. That of Ge in H₂O₂ is 57 (83%) too high, which wrongly makes it slower than Si there, though it really etches far faster. In our own tests, three new searches in place of the one, with an earlier and less thorough way of following them up, moved 102 barriers by 4 kJ/mol (6%) on average, 13 of them by over 10, and by at most 26. Converging and vibrating the structures again in a triple-zeta basis on every atom moved 21 smaller cases' barriers by 1.2 kJ/mol (1.4%) on average, and by at most 4. The forces leave out the grid's response. Adding it, on a finer grid, moved 34 structures' free energies by 0.3 kJ/mol on average (0.4% of a typical barrier), and by at most 3.", "separate_reactants": {"about": "The zero of every level is the cluster alone at 1 mol/L, and the etchant together with its waters at 13.8 mol/L, which is pure water's 55.3 shared among such clusters, each in the continuum.", "cluster": {"centre": "Ge2", "centre's_charge": 0.15, "centre's_neighbours": [{"atoms": "Ge2–H7", "group": "H, which leaves", "length_ang": 1.546, "bond_order": 0.97, "charge": -0.08}, {"atoms": "Ge2–Ge1", "group": "GeH₃", "length_ang": 2.437, "bond_order": 0.99, "charge": 0.28, "angle_from_the_leaving_atom": 110}, {"atoms": "Ge2–Ge3", "group": "GeH₃", "length_ang": 2.437, "bond_order": 0.99, "charge": 0.28, "angle_from_the_leaving_atom": 110}, {"atoms": "Ge2–H8", "group": "H", "length_ang": 1.546, "bond_order": 0.97, "charge": -0.08, "angle_from_the_leaving_atom": 107}], "highest_filled_eV": -9.348, "lowest_empty_eV": 1.337}, "etchant_with_its_waters": {"molecules": "4 H₂O", "highest_filled_eV": -11.552}}, "mechanism": "direct: no adduct of the new group was found to lie on the path", "lowest_path_found": [{"point": "the reactants' complex", "molecules": "Ge₃H₈ + 4 H₂O", "free_energy_at_25_C_kJ_per_mol": {"ωB97M-V": 21.0, "PBE0-D3(BJ)": 20.3, "r²SCAN-D4": 21.0, "LC-ωPBE-D3(BJ)": 19.7, "CCSD(T)": 24.5, "ωB97M-V in C-PCM": 34.6}, "energy_without_thermal_terms_by_ωB97M-V_kJ_per_mol": -24.0, "centre": "Ge2", "centre's_charge": 0.14, "centre's_neighbours": [{"atoms": "Ge2–H4", "group": "H, which leaves", "length_ang": 1.547, "bond_order": 0.97, "charge": -0.07}, {"atoms": "Ge2–Ge1", "group": "GeH₃", "length_ang": 2.436, "bond_order": 1.0, "charge": 0.27, "angle_from_the_leaving_atom": 109}, {"atoms": "Ge2–Ge3", "group": "GeH₃", "length_ang": 2.437, "bond_order": 0.99, "charge": 0.27, "angle_from_the_leaving_atom": 109}, {"atoms": "Ge2–H12", "group": "H", "length_ang": 1.542, "bond_order": 0.97, "charge": -0.08, "angle_from_the_leaving_atom": 107}]}, {"point": "saddle 1", "what": "Between the two ends of its descents, Ge2–O5 forms, Ge2–H4 breaks, H18 moves from O6 to H4, H20 moves from O5 to O7, H21 moves from O7 to O8 and H22 moves from O8 to O6.", "unstable_mode_per_cm": "278i", "that_mode_mostly_changes": ["H4–H18", "Ge2–H4"], "free_energy_at_25_C_kJ_per_mol": {"ωB97M-V": 189.2, "PBE0-D3(BJ)": 177.6, "r²SCAN-D4": 167.4, "LC-ωPBE-D3(BJ)": 189.4, "CCSD(T)": 211.9, "ωB97M-V in C-PCM": 199.9}, "energy_without_thermal_terms_by_ωB97M-V_kJ_per_mol": 150.5, "centre": "Ge2", "centre's_charge": 0.35, "centre's_neighbours": [{"atoms": "Ge2–H4", "group": "H, which leaves", "length_ang": 1.798, "bond_order": 0.53, "charge": -0.29}, {"atoms": "Ge2–Ge1", "group": "GeH₃", "length_ang": 2.436, "bond_order": 0.96, "charge": 0.27, "angle_from_the_leaving_atom": 91}, {"atoms": "Ge2–Ge3", "group": "GeH₃", "length_ang": 2.443, "bond_order": 0.96, "charge": 0.25, "angle_from_the_leaving_atom": 88}, {"atoms": "Ge2–O5", "group": "OH", "length_ang": 2.099, "bond_order": 0.36, "charge": -0.95, "hydrogen_bonds_accepted": 1, "angle_from_the_leaving_atom": 172}, {"atoms": "Ge2–H12", "group": "H", "length_ang": 1.543, "bond_order": 0.93, "charge": -0.1, "angle_from_the_leaving_atom": 89}], "other_changing_bonds": [{"atoms": "H4–H18", "length_ang": 1.246, "bond_order": 0.2}, {"atoms": "O6–H18", "length_ang": 1.073, "bond_order": 0.59}, {"atoms": "O6–H22", "length_ang": 1.066, "bond_order": 0.58}, {"atoms": "O8–H22", "length_ang": 1.433, "bond_order": 0.25}]}, {"point": "the products' complex", "molecules": "Ge₃H₈O + H₂ + 3 H₂O", "free_energy_at_25_C_kJ_per_mol": {"ωB97M-V": 21.7, "PBE0-D3(BJ)": 25.1, "r²SCAN-D4": 17.5, "LC-ωPBE-D3(BJ)": 24.0, "CCSD(T)": 26.4, "ωB97M-V in C-PCM": 34.5}, "energy_without_thermal_terms_by_ωB97M-V_kJ_per_mol": -2.9, "centre": "Ge2", "centre's_charge": 0.57, "centre's_neighbours": [{"atoms": "Ge2–H4", "group": "H₂, which leaves", "length_ang": 5.085, "bond_order": 0, "charge": 0.01}, {"atoms": "Ge2–Ge1", "group": "GeH₃", "length_ang": 2.445, "bond_order": 0.96, "charge": 0.25}, {"atoms": "Ge2–Ge3", "group": "GeH₃", "length_ang": 2.442, "bond_order": 0.97, "charge": 0.26}, {"atoms": "Ge2–O5", "group": "OH", "length_ang": 1.844, "bond_order": 0.73, "charge": -0.86, "hydrogen_bonds_accepted": 1}, {"atoms": "Ge2–H12", "group": "H", "length_ang": 1.544, "bond_order": 0.94, "charge": -0.08}]}], "barrier": {"at_25_C_kJ_per_mol": {"ωB97M-V": 189.2, "PBE0-D3(BJ)": 177.6, "r²SCAN-D4": 167.4, "LC-ωPBE-D3(BJ)": 189.4, "CCSD(T)": 211.9, "ωB97M-V in C-PCM": 199.9}, "range_over_the_methods_kJ_per_mol": 44.5, "that_range_as_percent_of_ωB97M-V's_barrier": 24, "by_ωB97M-V_it_runs": "from the separate reactants to saddle 1", "its_parts_by_ωB97M-V_kJ_per_mol": {"energy_in_a_vacuum": 185.4, "the_continuum": -34.9, "zero_point_energy": -7.7, "thermal_enthalpy": -2.0, "minus_T_times_entropy": 48.4}, "the_same_rise_by_the_structures'_B3LYP-D4_kJ_per_mol": 190.2}, "rates": [{"celsius": 25, "barrier_by_ωB97M-V_kJ_per_mol": 189.2, "log10_of_the_rate_per_second_in_pure_water": {"ωB97M-V": -20.4, "PBE0-D3(BJ)": -18.3, "r²SCAN-D4": -16.5, "LC-ωPBE-D3(BJ)": -20.4, "CCSD(T)": -24.3, "ωB97M-V in C-PCM": -22.2}}, {"celsius": 80, "barrier_by_ωB97M-V_kJ_per_mol": 198.7, "log10_of_the_rate_per_second_in_pure_water": {"ωB97M-V": -16.5, "PBE0-D3(BJ)": -14.8, "r²SCAN-D4": -13.3, "LC-ωPBE-D3(BJ)": -16.6, "CCSD(T)": -19.9, "ωB97M-V in C-PCM": -18.1}}, {"celsius": 160, "barrier_by_ωB97M-V_kJ_per_mol": 212.7, "log10_of_the_rate_per_second_in_pure_water": {"ωB97M-V": -12.7, "PBE0-D3(BJ)": -11.3, "r²SCAN-D4": -10.1, "LC-ωPBE-D3(BJ)": -12.7, "CCSD(T)": -15.4, "ωB97M-V in C-PCM": -14.0}}], "net_reaction": {"about": "That bond's reaction with the neutral reagent, between separate molecules in the continuum with no explicit water, each at 1 mol/L but for water, which is pure. Against eight measured equilibria, ωB97M-V's net reactions are 28 kJ/mol (109%) too favourable for the four in which HF replaces a borate's OH, and 6 (47%) off on average for the rest.", "smiles": "O + [GeH3][GeH2][GeH3] >> [H][H] + [OH][GeH]([GeH3])[GeH3]", "free_energy_at_25_C_kJ_per_mol": {"ωB97M-V": 6.4, "PBE0-D3(BJ)": 11.6, "r²SCAN-D4": 1.1, "LC-ωPBE-D3(BJ)": 10.6, "CCSD(T)": 9.6, "ωB97M-V in C-PCM": 5.1}, "energy_without_thermal_terms_by_ωB97M-V_kJ_per_mol": 19.8}, "other_saddles_or_held_points": {"about": "These are the structures' own B3LYP-D4 energies, with no thermal terms, above the reactants' complex. None is on the paths above.", "list": [{"between": ["the products' complex", "an adduct"], "is_a_saddle": true, "energy_kJ_per_mol": 178.8, "changing_bonds_ang": ["Ge–H 1.81", "H–H 1.20", "O–H 1.08"]}, {"between": ["the reactants' complex", "an adduct"], "is_a_saddle": true, "energy_kJ_per_mol": 179.3, "changing_bonds_ang": ["Ge–O 2.40"]}]}, "starts_in_the_search": 9590, "series": ["Ge–H, with H or GeH₃ on the centre, in which what changes is the number of GeH₃ groups on the centre", "MH–H with two M′H₃ groups, in which what changes is the elements M and M′", "GeH(GeH₃)₂–H with each etchant"], "structures_ang": {"the separate cluster": ["Ge 0.078 -1.775 1.013", "Ge -0.942 0.286 0.205", "Ge 0.616 1.564 -1.163", "H 1.325 -1.458 1.865", "H -0.905 -2.591 1.881", "H 0.518 -2.656 -0.175", "H -2.202 -0.053 -0.624", "H -1.400 1.145 1.406", "H -0.028 2.865 -1.689", "H 1.074 0.728 -2.376", "H 1.867 1.945 -0.344"], "the reactants' complex": ["Ge 1.356 2.461 -0.795", "Ge 1.693 0.050 -0.854", "Ge 2.300 -0.805 1.346", "H 2.821 -0.282 -1.859", "O -1.310 0.653 1.490", "O -2.306 -1.809 -1.322", "O -2.239 0.930 -1.073", "O -1.286 -2.088 1.226", "H 0.455 2.857 0.393", "H 0.698 2.976 -2.093", "H 2.710 3.183 -0.624", "H 0.416 -0.654 -1.355", "H 3.821 -0.681 1.580", "H 1.581 -0.012 2.456", "H 1.910 -2.293 1.496", "H -1.919 0.926 -0.135", "H -0.402 0.989 1.537", "H -1.602 -2.086 0.288", "H -1.661 -2.053 -2.004", "H -3.113 1.349 -1.041", "H -2.314 -0.819 -1.324", "H -0.391 -2.461 1.192", "H -1.219 -0.332 1.475"], "saddle 1": ["Ge -2.434 -1.862 -1.500", "Ge -0.606 -0.544 -0.574", "Ge -1.053 0.746 1.452", "H -0.116 -1.921 0.472", "O -0.877 1.126 -1.816", "O 1.980 -1.504 1.373", "O 1.203 2.394 -0.824", "O 2.768 0.739 0.606", "H -3.219 -2.565 -0.369", "H -3.430 -0.993 -2.299", "H -1.906 -2.964 -2.448", "H 0.779 -0.613 -1.250", "H -1.724 2.109 1.159", "H -2.005 -0.057 2.372", "H 0.231 1.023 2.265", "H -1.716 1.572 -1.624", "H 0.881 3.104 -0.249", "H 1.010 -1.718 0.967", "H 1.874 -1.458 2.341", "H 0.370 1.973 -1.221", "H 2.142 1.315 0.075", "H 2.288 -0.542 1.033", "H 3.561 0.639 0.057"], "the products' complex": ["Ge 1.259 1.116 -1.512", "Ge -0.655 -0.392 -1.716", "Ge -2.782 0.623 -1.079", "H -0.539 2.402 2.532", "O -0.379 -1.838 -0.604", "O 1.736 -0.383 2.185", "O -0.950 -0.970 1.957", "O 2.251 -2.088 0.076", "H 1.349 1.681 -0.081", "H 2.579 0.385 -1.835", "H 1.100 2.298 -2.493", "H -0.704 -1.054 -3.110", "H -3.125 1.782 -2.037", "H -2.684 1.182 0.355", "H -3.920 -0.417 -1.126", "H -0.650 -1.592 0.315", "H -0.393 2.221 1.807", "H 2.012 -0.969 1.436", "H 1.859 0.517 1.844", "H -1.437 -0.142 1.821", "H -0.015 -0.690 2.119", "H 2.770 -1.622 -0.598", "H 1.317 -2.051 -0.257"]}, "run_times": ["search by a learned potential (OrbMol-v2) plus a model of solvation, 4 runs (11 to 23 atoms): 18 to 1,619 s each on 16 vCPUs (AMD EPYC).", "convergence of saddles, with the descents to their ends, by B3LYP-D4 in C-PCM water, in PySCF, 3 runs (23 atoms): 516 to 711 s each on 8 vCPUs (AMD EPYC).", "relaxation of the lowest candidates by B3LYP-D4 in C-PCM water, in PySCF, 2 runs (23 atoms): 380 to 522 s each on 8 vCPUs (AMD EPYC).", "vibrations by B3LYP-D4 in C-PCM water, in PySCF, 4 runs (12 to 23 atoms): 214 to 809 s each on 16 vCPUs (AMD EPYC).", "relaxation of the lowest candidates by B3LYP-D4 in C-PCM water, in PySCF, 5 runs (2 to 12 atoms): 12 to 133 s each on 4 vCPUs (AMD EPYC).", "vibrations by B3LYP-D4 in C-PCM water, in PySCF, 4 runs (2 to 12 atoms): 4 to 235 s each on 4 vCPUs (AMD EPYC, Intel Xeon).", "search by a learned potential (OrbMol-v2) plus a model of solvation, 2 runs (2 to 3 atoms): 10 to 13 s each on 4 vCPUs (AMD EPYC).", "def2-TZVPD single points in PySCF, in four functionals in SMD water, and in ωB97M-V also in C-PCM and a vacuum, 8 runs (2 to 23 atoms): 5 to 572 s each on 4 vCPUs (AMD EPYC)."]}